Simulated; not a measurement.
{"formula": "LiCaNiF6", "space_group": "P-31c", "property": "electric field gradients and quadrupole couplings", "method": {"name": "r²SCAN+U (U = 2.4 eV on Ni)", "program": "our DFT code", "known_error": "In our tests on 74 crystals, none a known magnet or with a U, 83 quadrupole couplings lay typically 10% from the measured ones, but small ones can be far off, and in four salts with nearly degenerate d orbitals Fe's Mössbauer splittings were mostly 1.6 to 3 times too large."}, "notes": ["The gradients are for atoms at rest. Vzz is the tensor's principal value of largest size. A coupling is the size of eQVzz/h, for the isotope's tabulated quadrupole moment Q (Stone, IAEA, INDC(NDS)-0833, 2021).", "The gradient at Ni is less sure than the known error says. In our repeats of gradients over 0.3 × 10²¹ V/m² that passed our other checks, our DFT code's and VASP's sizes differed by over a quarter at 17 of 48 sites of Ni and 12 of 44 of Ir, against 4% of all others.", "The gradients are those of the magnetic state, whose order, uneven filling of the orbitals or slight distortion can give a site a gradient or an asymmetry that the structure's symmetry forbids. Where it makes a site's atoms differ, the largest is given. An NQR line leaves out the hyperfine field of that order, which would split it.", "The remaining notes are on the crystal's structure and ground state.", "In our tests on five chlorides and bromides, the gap in r²SCAN with a U was up to 1.5 eV too narrow. We have tested no fluoride, whose gap may be several eV too narrow.", "r²SCAN+U can choose the wrong magnetic order, or give one to a crystal that really has none."], "caution": "The crystal's structure or ground state is in some doubt; see the notes after the results.", "values": {"sites": {"Li": {"Vzz_1e21_V_per_m2": -0.011, "asymmetry": 0.0, "Vzz_axis": "along c", "isotope": "7Li", "quadrupole_coupling_size_MHz": 0.01, "highest_NQR_line_MHz": 0.005}, "Ca": {"Vzz_1e21_V_per_m2": -1.11, "asymmetry": 0.0, "isotope": "43Ca", "quadrupole_coupling_size_MHz": 1.09, "highest_NQR_line_MHz": 0.235}, "Ni": {"Vzz_1e21_V_per_m2": 16.5, "asymmetry": 0.0, "isotope": "61Ni", "quadrupole_coupling_size_MHz": 64.8, "highest_NQR_line_MHz": 32.4}, "F": {"Vzz_1e21_V_per_m2": 9.07, "asymmetry": 0.29}}}, "structure": {"cell": {"a": 5.077, "c": 9.73}, "sites": [["Li", "2c", "1/3", "2/3", 0.25], ["Ca", "2b", 0, 0, 0], ["Ni", "2d", "2/3", "1/3", 0.25], ["F", "12i", 0.0159, 0.3648, 0.6408]], "relaxed_in": "r²SCAN+U (U = 2.4 eV on Ni)", "starting_structure": "a calculated one from the Materials Project"}, "ground_state": {"method": "r²SCAN+U", "program": "our DFT code", "energy_above_hull_meV_per_atom": 23, "magnetic_order": "antiferromagnetic", "kind_of_order_is_decided_in_this_method": false}, "notes_on_the_results": {"notes": ["The remaining notes are on the crystal's structure and ground state.", "Another structure of this formula, one from the Materials Project in space group Cc, which starts out like the crystal and relaxes to a lower minimum that is 2% smaller in volume, lies 10 meV per atom below the crystal.", "The magnetic order is undecided, since the lowest states are too close to rank with confidence.", "The gap depends on the order: in r²SCAN+U and on the same k-points, another state, with a net moment of 3.0 μB per formula unit, has a gap that is 0.05 eV narrower.", "The electrons with a U may settle in several states, and this is the lowest that a search found in this cell."]}, "run_times": {"this_property": ["Our DFT code, r²SCAN+U single point with electric field gradients (18 atoms, 256 k-points, spin-polarised): 26 s on 16 vCPUs (AMD EPYC)."]}}